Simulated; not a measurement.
{"formula": "TlCdSbCl6", "space_group": "P312", "property": "effective masses", "method": {"name": "r²SCAN+rVV10 without spin–orbit coupling or phonons, as the bare bands' conductivity masses, averaged over each edge's carriers at 300 K", "program": "The DFT code and BoltzTraP2 26.3.1", "known_error": "Without spin–orbit coupling, masses in compounds of Tl, Pb, Bi, Po or At can be far off, and in our tests on two lead chalcogenides were about four times the measured ones or more."}, "notes": ["A carrier's mass is the harmonic mean over directions.", "The distance to the next band is the least at one k-point, among the states within 0.1 eV of the edge.", "Spin–orbit coupling on its heavy atoms can change the masses markedly.", "Coordinates of k are in the reciprocal axes of the conventional cell.", "The remaining notes are on the crystal's structure and ground state.", "Without spin–orbit coupling, the gap in r²SCAN+rVV10 of a halide of Tl or Pb is typically about 10% too narrow.", "With spin–orbit coupling a gap in r²SCAN+rVV10 is usually too narrow, so it needn't be nearer the real one than the gap without."], "structure": {"cell": {"a": 6.873, "c": 6.702}, "sites": [["Tl", "1a", 0, 0, 0], ["Cd", "1d", "1/3", "2/3", 0.5], ["Sb", "1f", "2/3", "1/3", 0.5], ["Cl", "6l", 0.0036, 0.3754, 0.2723]], "relaxed_in": "r²SCAN+rVV10", "starting_structure": "a calculated one from the Alexandria database"}, "values": {"electron_mass_mₑ": 1.2, "electron_masses_by_direction_mₑ": {"in the ab plane": 1.3, "along c": 0.98}, "electron_density_of_states_mass_mₑ": 2.1, "effective_density_of_conduction_states_at_300_K_per_cm3": 7.9e+19, "conduction_bottom_at": "near k = (0.67, −0.33, 0.11)", "distance_to_the_next_conduction_band_eV": 0.25, "hole_mass_mₑ": 2.0, "hole_masses_by_direction_mₑ": {"in the ab plane": 2.1, "along c": 1.8}, "hole_density_of_states_mass_mₑ": 1.9, "effective_density_of_valence_states_at_300_K_per_cm3": 6.6e+19, "valence_top_at": "Γ", "distance_to_the_next_valence_band_eV": 1.25}, "ground_state": {"method": "r²SCAN+rVV10", "program": "dft", "energy_above_hull_meV_per_atom": 56, "magnetic_order": "none"}, "run_times": {"this_property": ["r²SCAN+rVV10 single point with band energies, 2 runs (9 atoms, 4×4×4 k-mesh): 18 s (bands at 1 k-point) and 37 s (bands at 34 k-points) on 4 vCPUs (Intel Xeon).", "r²SCAN+rVV10 single point with band energies, 4 runs (9 atoms, 4×4×4 k-mesh): from 13 s (bands at 266 k-points) to 33 s (bands at 320 k-points) on 16 vCPUs (Intel Xeon), summing to 84 s.", "BoltzTraP2, band interpolation and Boltzmann transport (9 atoms, 4 bands, 451 irreducible k-points): 3 s on 4 vCPUs (AMD EPYC).", "Together these used 26 vCPU-minutes."]}}